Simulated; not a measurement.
{"formula": "C12H16N2O5", "space_group": "P-1", "property": "relaxed structure and formation energy", "method": {"name": "r²SCAN+rVV10", "program": "dft", "known_error": "On molecular and organic crystals with hydrogen in our tests, none with a Hubbard U, it put 14 formation energies 0.1 eV per atom below their measured enthalpies, and made volumes 5% too small, on average. Its competing phases and elements may have used any of our builds. Put on one zero, their energies agreed within 0.13 meV per atom in nine of ten, but about one magnetic run in fifty ended in another state."}, "notes": ["The hull is built from a list of measured and predicted phases of these elements, in the same method. Most of those were relaxed by a learned potential and then loosely by DFT, which in a few left the potential's cell as it was.", "The formation energy leaves out zero-point energy, which matters with so much hydrogen, and in our tests those of compounds rich in N–H bonds lay 0.06 to 0.19 eV per atom below their measured enthalpies.", "The cohesive energy is relative to free atoms, and not to free molecules.", "An organic compound can lie far above the hull and still keep, since its bonds change only over high barriers.", "The groups are judged by their atoms' distances, and leave out bonds to metals.", "A label such as C1 counts that element's sites, in the structure's order.", "The formation energy is relative to graphite, H₂ molecules, O₂ molecules and N₂ molecules.", "Our list of phases has no other structure of this formula, so none was compared.", "In a crystal of molecules, the gap in r²SCAN+rVV10 was typically 35 to 45% narrower than by G₀W₀ in our tests."], "structure": {"cell": {"a": 4.905, "b": 5.129, "c": 23.793, "alpha": 91.39, "beta": 91.31, "gamma": 95.13}, "sites": [["C", "2i", 0.0514, 0.4329, 0.0988], ["C", "2i", 0.0636, 0.2411, 0.2932], ["C", "2i", 0.0609, 0.9013, 0.9807], ["C", "2i", 0.0867, 0.0111, 0.5271], ["C", "2i", 0.0772, 0.9779, 0.7978], ["C", "2i", 0.1122, 0.7757, 0.7538], ["C", "2i", 0.1394, 0.4082, 0.6698], ["C", "2i", 0.1486, 0.2179, 0.0626], ["C", "2i", 0.2361, 0.768, 0.5353], ["C", "2i", 0.3119, 0.5989, 0.7575], ["C", "2i", 0.3255, 0.4129, 0.7147], ["C", "2i", 0.4425, 0.7813, 0.5831], ["H", "2i", 0.0453, 0.959, 0.4372], ["H", "2i", 0.0888, 0.5998, 0.543], ["H", "2i", 0.1384, 0.7455, 0.0054], ["H", "2i", 0.1464, 0.2641, 0.6359], ["H", "2i", 0.1654, 0.6602, 0.1629], ["H", "2i", 0.2194, 0.1057, 0.2987], ["H", "2i", 0.2366, 0.9973, 0.9593], ["H", "2i", 0.2344, 0.184, 0.5264], ["H", "2i", 0.2191, 0.069, 0.0904], ["H", "2i", 0.272, 0.416, 0.3853], ["H", "2i", 0.2661, 0.194, 0.8621], ["H", "2i", 0.3341, 0.3026, 0.0424], ["H", "2i", 0.3386, 0.7135, 0.497], ["H", "2i", 0.4511, 0.6028, 0.7937], ["H", "2i", 0.4761, 0.9947, 0.8247], ["H", "2i", 0.4766, 0.2714, 0.7156], ["O", "2i", 0.1456, 0.9208, 0.199], ["O", "2i", 0.1587, 0.4619, 0.9101], ["O", "2i", 0.2236, 0.5022, 0.1415], ["O", "2i", 0.4063, 0.4202, 0.419], ["O", "2i", 0.4675, 0.9515, 0.6202], ["N", "2i", 0.0504, 0.4209, 0.334], ["N", "2i", 0.2862, 0.0457, 0.8334]], "relaxed_in": "r²SCAN+rVV10", "before_relaxation": {"source": "a measured one from the Crystallography Open Database", "space_group": "P-1", "cell": {"a": 5.011, "b": 5.338, "c": 24.035, "alpha": 93.04, "beta": 92.75, "gamma": 92.19}, "sites": [["C", "2i", 0.0486, 0.4358, 0.0963], ["C", "2i", 0.0559, 0.2396, 0.2907], ["C", "2i", 0.0599, 0.9001, 0.981], ["C", "2i", 0.0863, 0.0091, 0.5271], ["C", "2i", 0.0921, 0.9811, 0.7993], ["C", "2i", 0.1229, 0.7779, 0.7554], ["C", "2i", 0.1432, 0.4136, 0.6722], ["C", "2i", 0.1486, 0.2252, 0.06], ["C", "2i", 0.2385, 0.7716, 0.5347], ["C", "2i", 0.3216, 0.6036, 0.7589], ["C", "2i", 0.3313, 0.4187, 0.7163], ["C", "2i", 0.4381, 0.7814, 0.5836], ["H", "2i", 0.0289, 0.9624, 0.441], ["H", "2i", 0.1074, 0.6312, 0.5389], ["H", "2i", 0.1401, 0.7715, 0.0041], ["H", "2i", 0.1495, 0.2852, 0.6434], ["H", "2i", 0.162, 0.645, 0.1558], ["H", "2i", 0.1903, 0.1194, 0.2932], ["H", "2i", 0.204, 0.9788, 0.9603], ["H", "2i", 0.215, 0.1544, 0.5268], ["H", "2i", 0.2199, 0.0967, 0.0843], ["H", "2i", 0.289, 0.411, 0.3871], ["H", "2i", 0.2906, 0.1744, 0.8582], ["H", "2i", 0.2985, 0.2914, 0.039], ["H", "2i", 0.3336, 0.7331, 0.5004], ["H", "2i", 0.448, 0.6111, 0.7897], ["H", "2i", 0.4573, 0.9833, 0.8277], ["H", "2i", 0.4651, 0.2974, 0.7174], ["O", "2i", 0.1296, 0.9226, 0.1958], ["O", "2i", 0.163, 0.4673, 0.9115], ["O", "2i", 0.2209, 0.5087, 0.138], ["O", "2i", 0.4094, 0.4164, 0.418], ["O", "2i", 0.4588, 0.9451, 0.6207], ["N", "2i", 0.0475, 0.4184, 0.3317], ["N", "2i", 0.3036, 0.0545, 0.8321]]}}, "values": {"formation_energy_eV_per_atom": -0.407, "energy_above_hull_meV_per_atom": 138, "cohesive_energy_eV_per_atom": 4.8, "band_gap_eV": 3.18, "gap_is_direct": false, "least_direct_gap_eV": 3.22, "density_g_per_cm3": 1.5, "volume_Å3_per_atom": 8.51, "magnetic_order": "none", "covalent_groups_of_non_metals_per_formula_unit": {"C6H10O4": 1, "C6H6N2O": 1}, "dimensions_of_bonding": 0, "is_polar": false, "nearest_neighbours_Å": {"H–N": 1.01, "H–O": 1.01, "C–H": 1.08, "C–O": 1.22, "C–N": 1.33, "C–C": 1.39}, "neighbours": {"C1 and C12": "2 O at 1.22 to 1.33 Å (123 to 124° apart) and 1 C at 1.50 Å", "C2 and C7": "1 H at 1.08 to 1.09 Å, 1 N at 1.33 to 1.34 Å and 1 C at 1.39 Å (N–C–C 122 to 123°)", "C3, C4, C8 and C9": "2 H at 1.09 to 1.10 Å (105 to 107° apart) and 2 C at 1.50 to 1.53 Å (C–C–C 111 to 116°)", "C5": "1 O at 1.25 Å, 1 N at 1.33 Å and 1 C at 1.48 Å", "C6": "3 C (1 at 1.39, 1 at 1.40 and 1 at 1.48 Å)", "C10 and C11": "1 H at 1.08 Å and 2 C at 1.39 to 1.40 Å (C–C–C 119°)", "H1, H2, H3, H4, H6, H7, H8, H9, H12, H13, H14 and H16": "1 C at 1.08 to 1.10 Å", "H5": "1 O at 1.01 Å, facing 1 O at 1.58 Å (O–H···O 167°)", "H10": "1 O at 1.03 Å, facing 1 N at 1.62 Å (O–H···N 177°)", "H11 and H15": "1 N at 1.01 to 1.02 Å, facing 1 O at 1.88 to 1.97 Å (N–H···O 152 to 169°)", "O1, O2 and O5": "1 C at 1.22 to 1.25 Å", "O3 and O4": "1 H at 1.01 to 1.03 Å and 1 C at 1.33 Å", "N1": "2 C at 1.33 and 1.34 Å (119° apart)", "N2": "2 H at 1.01 and 1.02 Å (119° apart) and 1 C at 1.33 Å"}, "lowest_mixture_of_other_formulas": [{"formula": "NH3·H2O", "space_group": "Pbca", "share_of_atoms": 0.4, "formation_energy_eV_per_atom": -0.675}, {"formula": "C", "share_of_atoms": 0.343}, {"formula": "H2O", "space_group": "R-3", "share_of_atoms": 0.257, "formation_energy_eV_per_atom": -1.067, "structure_is_from": "the Materials Project"}], "energy_above_that_mixture_meV_per_atom": 138}, "measured": ["Measured at 180 K: a = 5.011 Å, b = 5.338 Å, c = 24.035 Å, α = 93.04°, β = 92.75° and γ = 92.19° (Karki et al., CrystEngComm, 2009; COD 7200290). The relaxed volume is 7.0% smaller. In the measured cell, the relaxed fractional coordinates put every atom but H within 0.11 Å of its measured place, and every H within 0.22 Å. A measured place of H is often rough, above all where it was found with X-rays, which hardly see H and put it too near the atom that it is bonded to."], "notes_on_the_results": {"notes": ["DFT reaches this structure both by itself and after a learned potential has taken the relaxation's first steps. No distortion of lower symmetry was looked for, except any that an order of spins or orbitals brings, so the crystal may be unstable against one.", "Its volume ends 7% smaller than in the measured structure from which it began. The calculation leaves out thermal and zero-point expansion.", "The strongest bonds, judged by their lengths, form separate C₆H₁₀O₄ and C₆H₆ON₂ groups, and the shortest contact between those is H–O at 1.58 Å. Between atoms other than H it is O–O at 2.58 Å.", "No moments survive from a start with parallel spins.", "The band gap is indirect, from Γ to the zone-boundary point k = (0.5, 0, 0). The least direct gap lies at the zone-boundary point k = (0.5, 0, 0). Here k is in the reciprocal axes of the conventional cell."]}, "run_times": {"relaxation_and_ground_state": ["The learned potential PET-MAD, first guess at the structure, which DFT may not use (70 atoms): 26 s on 4 vCPUs (Intel Xeon).", "r²SCAN+rVV10 single point, 2 runs (70 atoms, 25 k-points, spin-polarised): 8 to 28 s each on 16 vCPUs.", "r²SCAN+rVV10 relaxation, 5 runs (70 atoms): from 8 s (25 k-points, 2 steps) to 35 s (25 k-points, 14 steps) on 16 vCPUs, summing to 87 s.", "r²SCAN+rVV10 single point with band energies, 2 runs (70 atoms, 25 k-points): 13 s (bands at 44 k-points) and 14 s (bands at 74 k-points) on 16 vCPUs (AMD EPYC).", "Together these used 42 vCPU-minutes."]}}